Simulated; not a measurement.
{"formula": "TlMnPaO6", "space_group": "P312", "property": "relaxed structure and formation energy", "method": {"name": "r²SCAN", "program": "dft", "known_error": "On compounds of Pa to Cm in our tests, with or without rVV10, it missed over 50 measured formation enthalpies by 0.07 to 0.08 eV per atom and 147 volumes by 2.2% on average. Its competing phases and elements may have used any of our builds. Put on one zero, their energies agreed within 0.13 meV per atom in nine of ten, but about one magnetic run in fifty ended in another state."}, "notes": ["A learned potential took the relaxation's first steps, and DFT finished it. No distortion of lower symmetry was looked for, except any that an order of spins or orbitals brings, so the crystal may be unstable against one.", "The values with spin–orbit coupling rest on a further run, with no atom moved and the spins started along c. All the others leave it out. With Pa to Cm we haven't tested the coupling's effect on the formation energy against measurement, and it can differ much between functionals and between programs.", "In our tests the cohesive energies of 22 transition metals missed by 0.4 eV per atom on average, and a compound carries its elements' errors in proportion.", "In our tests the cohesive energies of Th to Cm missed by up to 1 eV per atom.", "Without spin–orbit coupling, which lowers free atoms of Tl, Pb, Bi and Po, the cohesive energy is too high.", "Through its 6 O, Tl shares edges with 3 Mn, and corners with 6 Pa. Through its 6 O, Mn shares edges with 3 Tl, and corners with 6 Pa. Through its 6 O, Pa shares corners with 6 Tl and 6 Mn.", "Our list of phases has no other structure of this formula, so none was compared.", "Few compounds of Pa have been made, so a missing competing phase is likelier than usual.", "Protactinium has no stable isotope, so this crystal is radioactive.", "Its gap is called direct or indirect in the zone of the magnetic cell, which is twice as large as the crystal's primitive cell and folds its bands.", "With spin–orbit coupling a gap in r²SCAN is usually too narrow, so it needn't be nearer the real one than the gap without.", "r²SCAN can choose the wrong magnetic order, or give one to a crystal that really has none."], "caution": "Some of these results are doubtful; see the notes after them.", "structure": {"cell": {"a": 5.275, "c": 4.743}, "sites": [["Tl", "1a", 0, 0, 0], ["Mn", "1c", "1/3", "2/3", 0], ["Pa", "1f", "2/3", "1/3", 0.5], ["O", "6l", 0.0284, 0.3799, 0.2336]], "relaxed_in": "r²SCAN", "before_relaxation": {"source": "a calculated one from the Alexandria database", "space_group": "P312", "cell": {"a": 5.348, "c": 4.784}, "sites": [["Tl", "1a", 0, 0, 0], ["Mn", "1c", "1/3", "2/3", 0], ["Pa", "1f", "2/3", "1/3", 0.5], ["O", "6l", 0.0245, 0.3771, 0.2362]]}}, "values": {"formation_energy_eV_per_atom": -2.28, "energy_above_hull_meV_per_atom": 116, "cohesive_energy_eV_per_atom": 5.47, "band_gap_eV": 2.33, "gap_is_direct": false, "least_direct_gap_eV": 2.35, "density_g_per_cm3": 8.52, "volume_Å3_per_atom": 12.7, "magnetic_order": "antiferromagnetic", "kind_of_order_is_decided_in_this_method": true, "net_moment_μB_per_formula_unit": 0.0, "formation_energy_with_spin_orbit_eV_per_atom": -2.283, "band_gap_with_spin_orbit_eV": 2.18, "dimensions_of_bonding": 3, "is_polar": false, "nearest_neighbours_Å": {"Mn–O": 1.92, "Pa–O": 2.2, "Tl–O": 2.23}, "neighbours": {"Tl": "6 O at 2.23 Å [TlO₆ octahedron, angles 78 to 97°]", "Mn": "6 O at 1.92 Å [MnO₆ octahedron, angles 87 to 94°]", "Pa": "6 O at 2.20 Å [PaO₆ octahedron, angles 82 to 98°]", "O": "1 Mn at 1.92 Å, 1 Pa at 2.20 Å and 1 Tl at 2.23 Å"}, "shortest_distances_of_other_pairs_Å": {"Tl–Mn": 3.05, "Tl–Pa": 3.86, "Mn–Pa": 3.86}, "lowest_mixture_of_other_formulas": [{"formula": "Tl2Mn2O7", "space_group": "Fd-3m", "share_of_atoms": 0.611, "formation_energy_eV_per_atom": -1.472, "structure_is_from": "the Materials Project"}, {"formula": "Pa2O5", "space_group": "R-3m", "share_of_atoms": 0.389, "formation_energy_eV_per_atom": -3.848, "structure_is_from": "our own calculations"}], "energy_above_that_mixture_meV_per_atom": 116}, "notes_on_the_results": {"notes": ["The hull is built from a list of measured and predicted phases of these elements, in the same method. Most of those were relaxed by a learned potential and then loosely by DFT, which in a few left the potential's cell as it was. Where a further search of such a phase's structure and magnetic order ended lower and lowers the hull, that result counts.", "The formation energy is relative to hcp Tl, antiferromagnetic δ-Mn (lower in r²SCAN than its usual form), tetragonal Pa and O₂ molecules.", "Without a U, the gap in r²SCAN of a compound with moments on an open d shell can be several times too narrow."]}, "run_times": {"relaxation_and_ground_state": ["The learned potential PET-OMat, first guess at the structure, which DFT may not use (9 atoms): 10 s on 4 vCPUs (AMD EPYC).", "r²SCAN single point, 10 runs: from 6 s (9 atoms, 80 k-points, light settings) to 49 s (18 atoms, 48 k-points, spin-polarised, light settings) on 4 vCPUs (Intel Xeon), summing to 3.3 min.", "r²SCAN single point, 2 runs (spin-polarised): 24 s (36 atoms, 32 k-points, light settings) and 40 s (18 atoms, 192 k-points) on 16 vCPUs (Intel Xeon).", "r²SCAN relaxation (9 atoms, 96 k-points, spin-polarised, 5 steps): 21 s on 4 vCPUs (Intel Xeon).", "r²SCAN single point with band energies, 3 runs (18 atoms, 192 k-points, spin-polarised): from 50 s (bands at 44 k-points) to 69 s (bands at 78 k-points) on 16 vCPUs (Intel Xeon), summing to 2.9 min.", "r²SCAN single point with band energies (18 atoms, 32 k-points, bands at 12 k-points, spin-polarised): 30 s on 4 vCPUs (Intel Xeon).", "r²SCAN+SOC single point with band energies, 2 runs (18 atoms, 32 k-points): 21 s (bands at 12 k-points) and 61 s (with a search for the band edges over many further k-points) on 16 vCPUs (Intel Xeon).", "Together these used 1.7 vCPU-hours."]}}